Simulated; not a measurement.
{"formula": "C16H12N2NiO8S4", "space_group": "P-1", "property": "effective masses", "method": {"name": "r²SCAN+rVV10 without spin–orbit coupling or phonons, as the bare bands' conductivity masses, averaged over each edge's carriers at 300 K", "program": "The DFT code and BoltzTraP2 26.3.1"}, "notes": ["A carrier's mass is the harmonic mean over directions.", "The distance to the next band is the least at one k-point, among the states within 0.1 eV of the edge.", "A density-of-states mass gives the effective density of states at 300 K, and can lie under the conductivity mass where a band isn't parabolic.", "Values are capped at 50 mₑ. A heavier mass is only rough, and the interpolation's noise can make it far too light.", "Coordinates of k are in the reciprocal axes of the conventional cell."], "caution": "Some of these results are doubtful; see the notes after them.", "structure": {"cell": {"a": 6.959, "b": 7.359, "c": 9.917, "alpha": 77.44, "beta": 71.78, "gamma": 86.92}, "sites": [["N", "2i", 0.4444, 0.5951, 0.6846], ["H", "2i", 0.1197, 0.8956, 0.4821], ["H", "2i", 0.1911, 0.5271, 0.8641], ["H", "2i", 0.2945, 0.329, 0.0533], ["H", "2i", 0.3047, 0.3294, 0.4945], ["H", "2i", 0.4678, 0.4897, 0.2612], ["H", "2i", 0.4893, 0.8737, 0.3625], ["Ni", "1a", 0, 0, 0], ["C", "2i", 0.0939, 0.263, 0.2424], ["C", "2i", 0.1251, 0.7155, 0.6826], ["C", "2i", 0.1599, 0.7085, 0.2173], ["C", "2i", 0.2123, 0.8105, 0.5401], ["C", "2i", 0.247, 0.606, 0.7539], ["C", "2i", 0.3382, 0.7486, 0.0776], ["C", "2i", 0.4189, 0.7986, 0.4728], ["C", "2i", 0.4662, 0.3113, 0.4516], ["O", "2i", 0.1492, 0.3529, 0.1049], ["O", "2i", 0.1815, 0.5949, 0.3219], ["O", "2i", 0.2056, 0.1705, 0.302], ["O", "2i", 0.4947, 0.6595, 0.0779], ["S", "2i", 0.0599, 0.1729, 0.7848], ["S", "2i", 0.3096, 0.9119, 0.935]], "relaxed_in": "r²SCAN+rVV10", "starting_structure": "a measured one from the Crystallography Open Database"}, "values": {"electron_mass_mₑ": 6.6, "electron_masses_by_direction_mₑ": {"at 17° from [1−11]": 3.5, "at 16° from [1−1−1]": 7.9, "at 26° from [110]": 21}, "electron_density_of_states_mass_mₑ": 9.1, "effective_density_of_conduction_states_at_300_K_per_cm3": 6.9e+20, "conduction_bottom_at": "zone-boundary point k = (0.5, 0, 0.5)", "distance_to_the_next_conduction_band_eV": 0.09, "hole_mass_mₑ": 30, "hole_masses_by_direction_mₑ": {"at 2° from a": 11, "at 14° from [01−1]": "over 50", "at 23° from b": "over 50"}, "hole_density_of_states_mass_mₑ": 15, "effective_density_of_valence_states_at_300_K_per_cm3": 1.5e+21, "valence_top_at": "zone-boundary point k = (0.5, 0, 0)", "distance_to_the_next_valence_band_eV": 0.05}, "ground_state": {"method": "r²SCAN+rVV10", "program": "dft", "energy_above_hull_meV_per_atom": 208, "magnetic_order": "none"}, "notes_on_the_results": {"notes": ["The conduction band comes within 0.02 eV of its bottom at a point near k = (0.54, 0.14, 0.3) too.", "The valence band comes within 0.02 eV of its top at a point near k = (0.54, 0.14, 0.3) too.", "Holes, whose edge lies at the zone-boundary point k = (0.5, 0, 0): 11.2 mₑ at 2° from a, 120 at 14° from [01−1] and 580 at 23° from b, with a harmonic mean of 30.2. Their band comes within 0.02 eV of that edge at a point near k = (0.54, 0.14, 0.3), where the gap counts as direct. Their density-of-states mass, with all bands and valleys, is 15.3 mₑ. At the edge's own wavevector, the next band lies 0.14 eV lower. Among the states within 0.1 eV of the edge, that vertical distance falls to about 0.05 eV.", "The gap of these bands, 1.29 eV, is well under HSE06's with spin–orbit coupling, 2.62, so their edges may be other states than the real ones, or have other shapes.", "The remaining notes are on the crystal's structure and ground state.", "In our tests on crystals of molecules, so narrow a gap in r²SCAN+rVV10 was typically 40 to 50% narrower than HSE06's."], "on_the_method": {"known_error": "We have no test on crystals of molecules or on bands as narrow as its electrons' and holes', whose masses depend strongly on the functional, and whose real carriers often hop as small polarons."}}, "run_times": {"this_property": ["r²SCAN+rVV10 single point with band energies, 5 runs (43 atoms, 24 k-points): from 13 s (bands at 27 k-points) to 43 s (bands at 320 k-points) on 16 vCPUs, summing to 2.1 min.", "BoltzTraP2, band interpolation and Boltzmann transport (43 atoms, 6 bands, 348 irreducible k-points): 9 s on 4 vCPUs (AMD EPYC).", "Together these used 34 vCPU-minutes."]}}